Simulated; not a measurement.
{"formula": "Ni3Pb2S2", "space_group": "R-3m", "property": "electric field gradients and quadrupole couplings", "method": {"name": "r²SCAN", "program": "our DFT code", "known_error": "In our tests on 74 crystals, 83 quadrupole couplings of various elements lay typically 10% from the measured ones, and within 25% four times in five, though small ones can be far off."}, "notes": ["The gradients are for atoms at rest. Vzz is the tensor's principal value of largest size. A coupling is the size of eQVzz/h, for the isotope's tabulated quadrupole moment Q (Stone, IAEA, INDC(NDS)-0833, 2021). A site's number counts its element's sites in the structure's order.", "Spin–orbit coupling is left out, which can move the gradients at and beside Pb. In our tests it moved some heavy elements' by next to nothing, and Bi's in Bi₂Se₃ by over half.", "The gradient at Ni is less sure than the known error says. In our repeats of gradients over 0.3 × 10²¹ V/m² that passed our other checks, our DFT code's and VASP's sizes differed by over a quarter at 17 of 48 sites of Ni and 12 of 44 of Ir, against 4% of all others.", "We haven't compared a gradient at Pb1 and Pb2 with measurement, so the known error doesn't cover it."], "caution": "Some of these results are doubtful; see the notes after them.", "values": {"sites": {"Ni": {"Vzz_1e21_V_per_m2": -1.61, "asymmetry": 0.81, "isotope": "61Ni", "quadrupole_coupling_size_MHz": 6.32, "highest_NQR_line_MHz": 3.48}, "Pb1": {"Vzz_1e21_V_per_m2": -57.3, "asymmetry": 0.0}, "Pb2": {"Vzz_1e21_V_per_m2": 72.1, "asymmetry": 0.0}, "S": {"Vzz_1e21_V_per_m2": -1.24, "asymmetry": 0.0, "Vzz_axis": "along c", "isotope": "33S", "quadrupole_coupling_size_MHz": 2.08, "highest_NQR_line_MHz": 1.04}}}, "structure": {"cell": {"a": 5.635, "c": 13.581}, "sites": [["Ni", "9d", 0.5, 0, 0.5], ["Pb", "3a", 0, 0, 0], ["Pb", "3b", 0, 0, 0.5], ["S", "6c", 0, 0, 0.2721]], "relaxed_in": "r²SCAN", "starting_structure": "a measured one from the Crystallography Open Database"}, "ground_state": {"method": "r²SCAN", "program": "our DFT code", "energy_above_hull_meV_per_atom": 4, "magnetic_order": "none"}, "notes_on_the_results": {"notes": ["By Löwdin's projections, S's p orbital along the axis of Vzz holds 1.56 electrons, and the two across it 1.54 each on average. These counts move charge from anions to cations, so they compare only between sites with like neighbours, and to about 0.03 electron. In our tests an imbalance of under 0.2 electron followed the gradient poorly.", "At Ni, Pb1 and Pb2, a coarser mesh of k-points may change the gradient by up to a quarter, or by 0.04 × 10²¹ V/m² where it is small.", "Where the asymmetry is near 1, Vzz's sign and axis say little.", "The remaining notes are on the crystal's structure and ground state.", "Learned potentials relaxed some other structures of this formula and put them higher, and DFT didn't calculate them, so one may still be lower."]}, "run_times": {"this_property": ["Our DFT code, r²SCAN single point with electric field gradients (7 atoms, 15×15×15 k-mesh): 16 s on 16 vCPUs (AMD EPYC).", "Our DFT code, r²SCAN single point with electric field gradients (7 atoms, 12×12×12 k-mesh): 28 s on 4 vCPUs (AMD EPYC).", "Our DFT code, r²SCAN single point (7 atoms, 9×9×9 k-mesh): 20 s on 4 vCPUs (AMD EPYC).", "Together these used 7.5 vCPU-minutes."]}}